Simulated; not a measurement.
{"formula": "HoCuP2", "space_group": "P4/nmm", "property": "plasma frequency and Fermi velocity", "method": {"name": "r²SCAN", "program": "Our DFT code and BoltzTraP2 26.3.1", "known_error": "In our tests on 28 metals, its plasma frequencies missed the measured ones by 13% in the median and were mostly too high, most of all in the magnets Fe and FeSn, at 1.7 and 2.6 times the measured."}, "notes": ["BoltzTraP2 interpolated the bands from 6500 irreducible k-points. The sums over the Fermi surface are at 300 K, without spin–orbit coupling. The plasma frequency is Drude's, unscreened. All electrons are taken to have one mean free path λ, which isn't calculated. Correlations that make electrons heavier are left out.", "The remaining notes are on the crystal's structure and ground state.", "A real form can lie above another if it is made at high pressure or temperature. DFT can also misrank two forms, as r²SCAN puts rutile above anatase, and hcp Co above bcc.", "Ho is calculated as trivalent, with its 4f electrons held in the core, so their moment and levels are left out. Its PAW file is pslibrary's, regenerated with an added f projector that was set by agreement with VASP."], "caution": "The crystal's structure or ground state is in some doubt; see the notes after the results.", "structure": {"origin_choice": 2, "cell": {"a": 3.696, "c": 9.693}, "sites": [["Ho", "2c", 0.25, 0.25, 0.2689], ["Cu", "2a", 0.75, 0.25, 0], ["P", "2b", 0.75, 0.25, 0.5], ["P", "2c", 0.25, 0.25, 0.8456]], "relaxed_in": "r²SCAN", "starting_structure": "a calculated one from the Materials Project"}, "values": {"plasma_frequency_eV": 5.34, "rms_fermi_velocity_1e5_m_per_s": 10.1, "resistivity_times_mean_free_path_1e-16_ohm_m2": 19.1, "lowest_plasma_frequency_eV": 1.25, "highest_plasma_frequency_eV": 6.48, "resistivity_times_mean_free_path_along_best_axis_1e-16_ohm_m2": 13.0, "resistivity_times_mean_free_path_along_worst_axis_1e-16_ohm_m2": 276}, "ground_state": {"method": "r²SCAN", "program": "our DFT code", "energy_above_hull_meV_per_atom": 22, "magnetic_order_without_4f_moments": "none"}, "notes_on_the_results": {"notes": ["The plasma frequency is 6.48 eV in the ab plane and 1.25 along c, with a root mean square of 5.34. On their own k-mesh, these sums have 0.18 states per eV and atom at the Fermi level.", "The resistivity times λ is 13.0 × 10⁻¹⁶ Ω m² in the ab plane and 276 along c, with a harmonic mean of 19.1.", "The remaining notes are on the crystal's structure and ground state.", "Another structure of this formula, one built by analogy in space group Pnma, lies 15 meV per atom below the crystal."]}, "run_times": {"this_property": ["Our DFT code, r²SCAN single point with band energies, 2 runs (8 atoms, 324 k-points): 14 s (bands at 72 k-points) and 14 s (bands at 164 k-points) on 4 vCPUs (AMD EPYC).", "Our DFT code, r²SCAN single point with band energies, 13 runs (8 atoms, 324 k-points): from 9 s (bands at 385 k-points) to 22 s (bands at 1,625 k-points) on 16 vCPUs (AMD EPYC), summing to 3.3 min.", "BoltzTraP2, band interpolation and Boltzmann transport, 5 runs (8 atoms, 4 bands): from 9 s (72 irreducible k-points) to 56 s (2,394 irreducible k-points) on 4 vCPUs (Intel Xeon), summing to 97 s.", "BoltzTraP2, band interpolation and Boltzmann transport (8 atoms, 4 bands, 6,500 irreducible k-points): 3.1 min on 32 vCPUs (AMD EPYC).", "Together these used 2.7 vCPU-hours."]}}